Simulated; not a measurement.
{"property": "XPS core-level shifts at a defect", "host": "zinc-blende GaAs", "formula": "GaAs", "space_group": "F-43m", "defect": "O on a site of As next to Si on a site of Ga", "symbol": "O_As–Si_Ga(+2)", "charge": 2, "series": ["Core-level shifts of O in zinc-blende GaAs", "Core-level shifts of Si in zinc-blende GaAs", "Core-level shifts of the host's atoms around a guest on a site of As next to Si on a site of Ga in zinc-blende GaAs"], "method": "Every value is calculated by DFT, and not measured, in the plane-wave PAW program VASP 6.6.1. The cell has 216 sites, on a lattice from r²SCAN in our DFT code, with one mean-value k-point, a cutoff of 410 eV, a finer grid for the density than usual and the PAW files As_GW, Ga_GW, O and Si_GW. The Ga that gets a hole has Ga_d_GW instead, whose d shell is in the valence, both with the hole and without, but not in the relaxation or the table of atoms. The start is the lowest state of this charge in an earlier search of many sites, shapes and spins, in r²SCAN and HSE06. Its relaxation is in the meta-GGA r²SCAN, as a closed shell. That state's bonds, charges and core levels are used to choose at most three atoms, within 5.5 Å of the defect. On that structure, r²SCAN, the screened hybrid HSE06 and the GGA PBEsol give each one's binding energy as the difference of two total energies (ΔSCF), without and with a whole core hole. Its electron leaves the cell, the valence electrons relax, and the atoms and the other core electrons are held. The hole has no spin, and there is no spin–orbit coupling. Such an energy holds a constant of the PAW file, so only its shift is given, from a reference in the same supercell. Our own code aligns each cell with the perfect one by its far atoms' core levels, and takes out the potential of a charged defect's images, as Kumagai and Oba's point charges (Phys. Rev. B 89, 195205) in the crystal's calculated static permittivity. Bader charges are from critic2, with the smooth valence density summed in the whole density's basins, so they can differ from all-electron ones. The warm-ups start from neutral atoms' density, which in a charged cell draws a harmless warning from VASP's mixer (BRMIX).", "definitions": "A positive shift is to a higher binding energy. It's that between two peaks of one sample, with one Fermi level, in the limit of few defects. A defect that moves the Fermi level also moves all the peaks together, which isn't counted. A charged defect's own potential is counted, with no screening by free carriers or by a nearby defect of the other sign. The initial-state part is from the Kohn–Sham core level in the ground state, and the screening part is the rest, which is negative where the electrons screen the hole better than at the reference. The final state is the one that an SCF with a closed shell reached, and there are no satellites, widths or intensities. Few atoms lie beside a dilute defect, so a shift doesn't show that its peak could be seen. A small v is a vacancy.", "lab_check": "This method missed its lab check, whose mark was a mean miss of 25%. On 36 shifts of a host's atom with one or two known bonds changed, r²SCAN's mean miss was 0.63 eV, or 56% of the measured shifts' mean size (59% in HSE06 and 52% in PBEsol). Of the 34 that were measured at 0.3 eV or more, it gave 33 the right sign and 1 almost no shift, but it gave the smaller shift of Si–H in silicon the wrong sign. All are lines of O, C, Si, Ge or As, so no metal's line was checked, and none was measured at a lone defect in a bulk crystal. They are of the same bond at a surface, at an interface or in a film, where its strain, screening and charge differ. Our shift was too large in 13 of the 14 where our defect was charged (mostly O–H), and too small in 15 of the 22 where it was neutral. On 6 shifts between two forms of a guest, mostly in heavily doped or implanted samples, r²SCAN's mean miss was 2.55 eV (89%), with every sign right. Most of that miss is from two shifts in SiO₂ between forms of opposite charge, which it made about 2.5 times too large.", "known_error": "In our tests in r²SCAN, a cell about twice as large moved 35 shifts at 16 charged defects by a mean 0.02 eV (1.5% of their mean size) and at most 0.08, and 12 shifts at 6 neutral ones by a mean 0.04 eV (6%) and at most 0.15, at a deep defect in silicon. A cutoff of 600 eV with harder PAW files for the light elements moved 20 shifts by a mean 0.01 eV (0.7%). Like atoms' core levels in the perfect cells differ by up to 0.04 eV, and mostly by under 0.01, so a shift of under 0.1 eV means little. Searching 61 defects again, with three times the random moves, found a lower state at 7 of their 183 stable charges (4%).", "notes": ["With one k-point, atoms that should be alike beside a deep defect in silicon can differ in their places and shifts, and the most shifted of them is the one given. This host's narrow gap probably gives it the same error.", "In our tests on a few gas molecules, the frozen core of this PAW file for Si made Si 2p shifts about 10% larger than all-electron ΔSCF's in PySCF with bonds to F or Cl, and about 20% with bonds to O.", "r²SCAN gives the Ga with one O at GaAs's neutral interstitial O a 2p shift of −0.21 eV, but the 3d shifts measured at oxidised GaAs have the other sign, at +0.45 and +1.0 eV (Landgren 1984, 10.1116/1.582823). That isn't in the lab check's score, as the number of O on those Ga is unsure."], "lines": [{"line": "O 1s", "atom": "O1", "which": "the defect's own O", "neighbours_in_r²SCAN": "1 Si at 1.63 Å and 1 Ga at 1.99 Å", "Bader_charge_in_r²SCAN_e": -1.47, "against": "the line of O_As(+1) in the same crystal", "note": "With the hole in the reference the far atoms feel only part of the charge that they do of a hole in the perfect crystal (73% in PBEsol). So some charge may have fallen towards that hole, or another final state may lie close by, and this shift is less sure.", "shift_eV": {"r²SCAN": 0.31, "HSE06": 0.29, "PBEsol": 0.28}, "agreement_between_methods": "The three methods agree on the sign. They span 0.03 eV, or 10% of their mean size.", "parts_in_r²SCAN_eV": {"initial_state": -0.28, "screening": 0.59}, "alignment_and_images_included_in_r²SCAN_eV": 0.17, "reference_sites_in_r²SCAN": [{"neighbours": "3 Ga at 2.02 Å", "Bader_charge_e": -1.17}]}, {"line": "Si 2p", "atom": "Si2", "which": "the defect's own Si", "neighbours_in_r²SCAN": "1 O at 1.63 Å and 3 As at 2.40 to 2.48 Å", "Bader_charge_in_r²SCAN_e": 1.81, "against": "the line of Si_Ga(+1) in the same crystal", "note": "With the hole in the reference the far atoms feel only part of the charge that they do of a hole in the perfect crystal (73% in PBEsol). So some charge may have fallen towards that hole, or another final state may lie close by, and this shift is less sure.", "shift_eV": {"r²SCAN": 0.54, "HSE06": 0.55, "PBEsol": 0.48}, "agreement_between_methods": "The three methods agree on the sign. They span 0.07 eV, or 13% of their mean size.", "parts_in_r²SCAN_eV": {"initial_state": 0.24, "screening": 0.3}, "alignment_and_images_included_in_r²SCAN_eV": 0.13, "reference_sites_in_r²SCAN": [{"neighbours": "4 As at 2.39 Å"}]}, {"line": "Ga 2p", "atom": "Ga3", "which": "the Ga whose bonds the defect changes most, or one of several such, which is on or near a site of its own, 2.0 Å from the nearest part of the defect", "neighbours_in_r²SCAN": "1 O at 1.99 Å and 3 As at 2.45 to 2.56 Å", "Bader_charge_in_r²SCAN_e": 0.93, "against": "the line of Ga in the perfect crystal", "shift_eV": {"r²SCAN": 0.8, "HSE06": 0.84, "PBEsol": 0.72}, "agreement_between_methods": "The three methods agree on the sign. They span 0.12 eV, or 15% of their mean size.", "parts_in_r²SCAN_eV": {"initial_state": 0.6, "screening": 0.2}, "alignment_and_images_included_in_r²SCAN_eV": 0.29, "reference_sites_in_r²SCAN": [{"neighbours": "4 As at 2.45 Å", "Bader_charge_e": 0.67}]}], "structure_in_r²SCAN": {"shape": "One O lies 0.83 Å from a 4-fold site of As, with 1 Si at 1.63 Å and 1 Ga at 1.99 Å. One Si lies 0.32 Å from a 4-fold site of Ga, with 1 O at 1.63 Å and 3 As at 2.40 to 2.48 Å. Those two atoms are 1.63 Å apart.", "largest_force_eV_per_Å": 0.03, "triplet_above_the_closed_shell_at_this_structure_and_k_point_eV": 1.29, "references": {"O_As(+1)": "One O lies 0.49 Å from a 4-fold site of As, with 3 Ga at 2.02 Å.", "Si_Ga(+1)": "One Si lies on a 4-fold site of Ga, with 4 As at 2.39 Å."}, "primitive_cell_Å": ["2.8340 -2.8341 0.0000", "-2.8340 0.0000 -2.8340", "2.8340 2.8341 0.0000"], "supercell_matrix": [[3, 6, 3], [3, 0, 3], [3, 0, -3]], "nearest_image_Å": 17}, "run_times": ["r²SCAN relaxation in VASP, with core levels and a triplet's single point, 3 runs (216 atoms): 1,169 to 3,541 s each on 16 vCPUs (AMD EPYC).", "r²SCAN relaxation of the perfect cell in VASP, with core levels (216 atoms): 655 s on 16 vCPUs (AMD EPYC).", "r²SCAN single point in VASP, and its Bader charges in critic2, 4 runs (216 atoms): 820 to 1,179 s each on 16 vCPUs (AMD EPYC).", "r²SCAN single points without a core hole and with each, in VASP, from a semilocal warm-up, 6 runs (216 atoms): 717 to 1,792 s each on 16 vCPUs (AMD EPYC, Intel Xeon).", "HSE06 single point without a core hole, in VASP, from a semilocal warm-up, 6 runs (216 atoms): 1,531 to 3,657 s each on 16 vCPUs (AMD EPYC).", "HSE06 single point with a core hole, in VASP, from a semilocal warm-up, 7 runs (216 atoms): 1,613 to 3,059 s each on 16 vCPUs (AMD EPYC, Intel Xeon).", "PBEsol single points without a core hole and with each, in VASP, from a semilocal warm-up, 6 runs (216 atoms): 416 to 935 s each on 16 vCPUs (AMD EPYC, Intel Xeon).", "PBEsol single point without a core hole, in VASP, from a semilocal warm-up (216 atoms): 140 s on 16 vCPUs (Intel Xeon)."]}